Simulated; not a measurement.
{"formula": "LaRh2In5", "space_group": "Immm", "property": "plasma frequency and Fermi velocity", "method": {"name": "r²SCAN", "program": "The DFT code and BoltzTraP2 26.3.1", "known_error": "In our tests on 28 metals, its plasma frequencies missed the measured ones by 13% in the median and were mostly too high, most of all in the magnets Fe and FeSn, at 1.7 and 2.6 times the measured."}, "notes": ["BoltzTraP2 interpolated the bands from 524 irreducible k-points. The sums over the Fermi surface are at 300 K, without spin–orbit coupling. The plasma frequency is Drude's, unscreened. All electrons are taken to have one mean free path λ, which isn't calculated. Correlations that make electrons heavier are left out."], "structure": {"cell": {"a": 4.294, "b": 7.96, "c": 10.565}, "sites": [["La", "2a", 0, 0, 0], ["Rh", "4j", 0.5, 0, 0.2534], ["In", "2d", 0.5, 0, 0.5], ["In", "8l", 0, 0.1941, 0.3456]], "relaxed_in": "r²SCAN", "starting_structure": "a calculated one from the Alexandria database"}, "values": {"plasma_frequency_eV": 4.19, "rms_fermi_velocity_1e5_m_per_s": 5.82, "resistivity_times_mean_free_path_1e-16_ohm_m2": 17.5, "lowest_plasma_frequency_eV": 3.46, "highest_plasma_frequency_eV": 4.6, "resistivity_times_mean_free_path_along_best_axis_1e-16_ohm_m2": 14.9, "resistivity_times_mean_free_path_along_worst_axis_1e-16_ohm_m2": 24.3}, "ground_state": {"method": "r²SCAN", "program": "dft", "energy_above_hull_meV_per_atom": 51, "magnetic_order": "none"}, "notes_on_the_results": {"notes": ["The plasma frequency is 4.60 eV along a, 4.42 along c and 3.46 along b, with a root mean square of 4.19. On their own k-mesh, these sums have 0.45 states per eV and atom at the Fermi level.", "The resistivity times λ is 14.9 × 10⁻¹⁶ Ω m² along a, 16.0 along c and 24.3 along b, with a harmonic mean of 17.5."]}, "run_times": {"this_property": ["r²SCAN single point with band energies (8 atoms, 288 k-points, bands at 78 k-points): 16 s on 4 vCPUs (AMD EPYC).", "r²SCAN single point with band energies, 4 runs (8 atoms, 288 k-points): from 11 s (bands at 200 k-points) to 19 s (bands at 524 k-points) on 16 vCPUs (AMD EPYC), summing to 59 s.", "BoltzTraP2, band interpolation and Boltzmann transport, 3 runs (8 atoms, 5 bands): from 6 s (78 irreducible k-points) to 8 s (524 irreducible k-points) on 4 vCPUs (AMD EPYC), summing to 21 s.", "Together these used 18 vCPU-minutes."]}}